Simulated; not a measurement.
{"formula": "TlPdPu2S4", "space_group": "Cmcm", "property": "relaxed structure and formation energy", "method": {"name": "r²SCAN", "program": "dft", "known_error": "On compounds of Pa to Cm in our tests, with or without rVV10, it missed over 50 measured formation enthalpies by 0.07 to 0.08 eV per atom and 147 volumes by 2.2% on average."}, "notes": ["A learned potential took the relaxation's first steps, and DFT finished it. No distortion of lower symmetry was looked for, except any that an order of spins or orbitals brings, so the crystal may be unstable against one.", "The values with spin–orbit coupling rest on a further run, with no atom moved and the spins started along c. All the others leave it out. With Pa to Cm we haven't tested the coupling's effect on the formation energy against measurement, and it can differ much between functionals and between programs.", "The hull is built from a list of measured and predicted phases of these elements, in the same method. Most of those were relaxed by a learned potential and then loosely by DFT, which in a few left the potential's cell as it was.", "In our tests the cohesive energies of 22 transition metals missed by 0.4 eV per atom on average, and a compound carries its elements' errors in proportion.", "In our tests the cohesive energies of Th to Cm missed by up to 1 eV per atom.", "Without spin–orbit coupling, which lowers free atoms of Tl, Pb, Bi and Po, the cohesive energy is too high.", "The density takes Pu's mass number as 244.", "The states at the Fermi level are averaged over about 0.1 eV.", "A label such as S1 counts that element's sites, in the structure's order.", "Our list of phases has no other structure of this formula, so none was compared.", "A partly filled 5f shell has several states in r²SCAN, and a calculation can end in one that is up to 0.1 eV per atom above the lowest, with another gap and another ranking of the magnetic orders. In our tests, r²SCAN's volumes for metals with moments on plutonium ran from 6% too small to 10% too large.", "The moments on plutonium are the spins alone, without the orbital moment, which opposes the spin and is usually as large or larger. The real moments on plutonium, and their order, may be quite different, and in many such metals they vanish. With five 5f electrons plutonium's real moment is about 1 μB at most, and with six it is zero, so a larger spin here doesn't mean a larger real moment.", "Plutonium has no stable isotope, so this crystal is radioactive.", "DFT can miss strong correlation in the 5f bands of plutonium, so the real states at the Fermi level may be quite different.", "r²SCAN can give a metal moments that are too large, or that the real one lacks, and can choose the wrong order."], "caution": "Some of these results are doubtful; see the notes after them.", "structure": {"cell": {"a": 4.006, "b": 13.795, "c": 13.965}, "sites": [["Tl", "4c", 0, 0.1134, 0.25], ["Pd", "4c", 0, 0.8374, 0.25], ["Pu", "8f", 0, 0.3673, 0.0648], ["S", "4a", 0, 0, 0], ["S", "4c", 0, 0.4347, 0.25], ["S", "8f", 0, 0.264, 0.605]], "relaxed_in": "r²SCAN", "before_relaxation": {"source": "a calculated one from the Alexandria database", "space_group": "Cmcm", "cell": {"a": 4.026, "b": 13.439, "c": 13.977}, "sites": [["Tl", "4c", 0, 0.1119, 0.25], ["Pd", "4c", 0, 0.8284, 0.25], ["Pu", "8f", 0, 0.3674, 0.0646], ["S", "4a", 0, 0, 0], ["S", "4c", 0, 0.43, 0.25], ["S", "8f", 0, 0.2628, 0.6011]]}}, "values": {"formation_energy_eV_per_atom": -1.477, "energy_above_hull_meV_per_atom": 56, "cohesive_energy_eV_per_atom": 4.54, "band_gap_eV": 0.0, "states_at_fermi_level_per_eV_per_atom": 0.66, "unenhanced_sommerfeld_coefficient_mJ_per_K2_per_mol_of_atoms": 1.56, "density_g_per_cm3": 7.98, "volume_Å3_per_atom": 24.12, "magnetic_order": "ferrimagnetic", "kind_of_order_is_decided_in_this_method": true, "net_moment_μB_per_formula_unit": 9.06, "formation_energy_with_spin_orbit_eV_per_atom": -1.444, "band_gap_with_spin_orbit_eV": 0.0, "states_at_fermi_level_with_spin_orbit_per_eV_per_atom": 0.86, "dimensions_of_bonding": 3, "is_polar": false, "nearest_neighbours_Å": {"Pd–S": 2.41, "Pu–S": 2.75, "Tl–S": 3.18}, "neighbours": {"Tl": "6 S (2 at 3.18 and 4 at 3.31 Å) [TlS₆ trigonal prism; 2 more S at 3.83 Å]", "Pd": "4 S (2 at 2.41 and 2 at 2.46 Å) and 4 Pu at 3.30 Å [PdS₄ tetrahedron]", "Pu": "6 S at 2.75 to 2.86 Å and 2 Pd at 3.30 Å [PuS₆ octahedron, angles 81 to 95°]", "S1": "4 Pu at 2.86 Å", "S2": "2 Pd at 2.41 Å (112° apart), 2 Pu at 2.75 Å and 2 Tl at 3.18 Å", "S3": "1 Pd at 2.46 Å, 3 Pu (2 at 2.76 and 1 at 2.77 Å) and 2 Tl at 3.31 Å"}, "shortest_distances_of_other_pairs_Å": {"Tl–Pd": 3.68}, "lowest_mixture_of_other_formulas": [{"formula": "TlPuS2", "space_group": "R-3m", "share_of_atoms": 0.444, "formation_energy_eV_per_atom": -1.547, "structure_is_from": "Alexandria"}, {"formula": "Pu2S3", "space_group": "Pnma", "share_of_atoms": 0.278, "formation_energy_eV_per_atom": -2.167, "structure_is_by_analogy": true}, {"formula": "Pd3PuS4", "space_group": "Pm-3n", "share_of_atoms": 0.222, "formation_energy_eV_per_atom": -1.032, "structure_is_from": "Alexandria"}, {"formula": "Pd3Tl", "space_group": "I4/mmm", "share_of_atoms": 0.056, "formation_energy_eV_per_atom": -0.248, "structure_is_from": "the Materials Project"}], "energy_above_that_mixture_meV_per_atom": 56}, "notes_on_the_results": {"notes": ["Through its 6 S, Tl shares faces with 2 Tl, edges with 3 Pd and 2 Pu, and corners with 2 Pd and 12 Pu. Through its 4 S, Pd shares edges with 3 Tl and 4 Pu, and corners with 2 Tl, 2 Pd (Pd–S–Pd 112°) and 2 Pu. Through its 6 S, Pu shares edges with 1 Tl, 2 Pd and 5 Pu, and corners with 6 Tl, 1 Pd and 3 Pu (Pu–S–Pu 140 to 180°).", "The formation energy is relative to hcp Tl, fcc Pd (ferromagnetic in r²SCAN, unlike the real metal; the moments lower that metal by about 10 meV per Pd atom), distorted δ-Pu (not its usual form, antiferromagnetic in r²SCAN, unlike the real metal) and orthorhombic S₈.", "Spin–orbit coupling's change in the states at the Fermi level is so large that it may come from a sharp peak in the density of states, and is then unreliable."]}, "run_times": {"relaxation_and_ground_state": ["The learned potential PET-OMat, first guess at the structure, which DFT may not use (16 atoms): 18 s on 4 vCPUs (Intel Xeon).", "r²SCAN single point (16 atoms, 24 k-points, spin-polarised): 45 s on 4 vCPUs (AMD EPYC).", "r²SCAN single point, 13 runs (spin-polarised, light settings): from 79 s to 5.5 min (both of those: 16 atoms, 180 k-points) on 16 vCPUs (Intel Xeon), summing to 38 min.", "r²SCAN single point (32 atoms, 90 k-points, spin-polarised, light settings): 5.0 min on 32 vCPUs (Intel Xeon).", "r²SCAN relaxation, 3 runs (spin-polarised): from 3.9 min (16 atoms, 240 k-points, 2 steps) to 14 min (16 atoms, 180 k-points, 16 steps) on 16 vCPUs (Intel Xeon), summing to 29 min.", "r²SCAN single point with band energies, 2 runs (16 atoms, 240 k-points, spin-polarised): 5.6 min (bands at 8 k-points) and 6.2 min (bands at 124 k-points) on 16 vCPUs (Intel Xeon).", "r²SCAN single point with density of states (16 atoms, 96 k-points, 768-point k-mesh for the density of states, spin-polarised): 3.7 min on 16 vCPUs (Intel Xeon).", "r²SCAN+SOC single point with density of states (16 atoms, 96 k-points, 768-point k-mesh for the density of states): 38 min on 16 vCPUs (Intel Xeon).", "Together these used 35 vCPU-hours."]}}